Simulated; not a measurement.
{"formula": "HfN", "space_group": "P6_3/mmc", "property": "optical response and colour of a metal", "method": {"name": "r²SCAN", "program": "dft", "known_error": "In our tests on 21 metals, its reflectance near 633 nm missed the measured one by 4 percentage points in the median, but by 19 to 28 in copper, TiN and AuAl₂, and in an earlier test by 38 in VN."}, "notes": ["The spectrum is that of independent particles, without local fields or spin–orbit coupling. The free electrons' damping isn't calculated, but taken as 0.1 eV. The transitions between bands are smeared by 0.1 eV, and their lifetimes, which would smooth peaks and dips, are left out.", "A reflectance is a flat surface's at normal incidence, and the colour is that of its mirror reflection in daylight. They and ε are means over polarisations. The film is free-standing and has that mean ε, and the sunlight is AM1.5G. The sphere is far smaller than the wavelength, and a value for a range is a mean over photon energy.", "The lowest plasmon is taken as the first energy at which ε₁ rises through zero with an ε₂ under 2, or under 5 if that zero is sharp. The strongest peak of energy loss can lie far higher."], "structure": {"cell": {"a": 3.17, "c": 10.685}, "sites": [["Hf", "2a", 0, 0, 0], ["Hf", "2c", "1/3", "2/3", 0.25], ["N", "4f", "1/3", "2/3", 0.6179]], "relaxed_in": "r²SCAN", "starting_structure": "a calculated one from the Open Quantum Materials Database"}, "values": {"unscreened_plasma_energy_of_free_electrons_eV": 2.55, "least_unscreened_plasma_energy_over_polarisations_eV": 2.1, "polarisation_of_plasmon_and_onset": "along c", "lowest_plasmon_eV": 3.31, "interband_onset_eV": 0.35, "width_of_clear_window_above_plasmon_eV": 0.0, "reflectance_percent": {"450 nm": 57, "550 nm": 67, "633 nm": 70, "650 nm": 69}, "permittivity_at_633_nm": {"ε1": -8.5, "ε2": 33}, "interband_ε2": {"0.5 eV": 14, "0.75 eV": 33, "1 eV": 33, "1.25 eV": 29, "1.5 eV": 29, "2 eV": 30, "3 eV": 7.9, "5 eV": 6.6}, "plasmonic_quality_−ε1/ε2_at_633_nm": 0.26, "colour_CIELAB": {"L*": 85, "a*": 0, "b*": 8, "C*": 8}, "sunlight_absorbed_by_an_opaque_piece_percent": 41, "daylight_through_a_10_nm_film_percent": 23, "width_of_hyperbolic_range_eV": 0.0, "absorption_of_a_small_sphere_in_water_um2_per_um3": {"400 to 700 nm": 25, "700 to 1350 nm": 2.7}, "mean_interband_ε2_from_800_to_2500_nm": 29}, "measured": ["Measured on HfN (Fm-3m): plasma energy 8.09 eV (film, 295 K, Drude-Lorentz fit to published optical spectra).", "Measured on HfN (Fm-3m): plasma energy 7.3 eV (film, 295 K, Drude-Lorentz fit to published optical spectra)."], "ground_state": {"method": "r²SCAN", "program": "dft", "energy_above_hull_meV_per_atom": 0, "magnetic_order": "none"}, "notes_on_the_results": {"notes": ["The free electrons' plasma energy is 2.55 eV (2.1 across c and 3.3 along c). The plasmon is given for light polarised along c, where the crystal conducts best. That polarisation's ε₁ first rises through zero at 0.40 eV, but with an ε₂ of 18 that is too damped to count as a plasmon. The lowest zero that is sharp, or has little loss, is the plasmon at 3.31 eV. By axis, the lowest plasmons are: none under 8 eV (a zero at 0.31 eV is too damped) across c and 3.31 eV (a zero at 0.40 eV is too damped) along c.", "Up to 8 eV, the mean ε₂ of the transitions between bands has local peaks of 33 at 0.9 eV and 37 at 1.8 eV. For light polarised along c, the ε₂ of the transitions between bands first reaches 1 at 0.35 eV. It is over 1 at the plasmon, so no clear window, in which it would stay under 1, opens there.", "At 633 nm, by axis, ε is −2.3 + 41i across c and −21 + 16i along c. Depending on the polarisation, it reflects 65% across c and 79% along c, a contrast of 13 points by the unrounded values.", "Between 0.5 and 5 eV, a small sphere of it in water absorbs with its most prominent peak at 3.01 eV, where its cross-section for each volume is 59 μm² per μm³ and ε is −2.6 + 2.4i for the polarisation that absorbs most. The sphere's plasmon needs ε₁ near −3.5 and a small ε₂.", "From 1.11 eV to 1.93 eV, ε₁ is negative for one polarisation and positive for another, and that is the widest of several such stretches. But to count as hyperbolic it has to be larger in size than ε₂ in both, and no such range is 0.05 eV wide. Within that stretch it comes nearest at 1.74 eV, where ε is 23 + 37i across c and −23 + 35i along c."]}, "run_times": {"this_property": ["r²SCAN single point with independent-particle optics (8 atoms, 784 k-points, 51 empty bands): 40 min on 4 vCPUs (AMD EPYC)."]}}